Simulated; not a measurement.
{"formula": "CaSiO3", "space_group": "P2_1/m", "property": "dielectric response", "method": {"name": "r²SCAN perturbation theory, at 0 K", "program": "dft", "known_error": "In our tests against measurements, in r²SCAN, electronic permittivities of main-group and closed-shell compounds were typically 4% too high (65 crystals), and static ones under 20 were 4% off (85, mostly measured at room temperature)."}, "notes": ["The indices and the reflectance, at normal incidence, hold well below the gap and above the vibrations, and the polarisability is by Clausius and Mossotti's relation. A single permittivity is a mean over directions, and the single index and the reflectance follow from the mean electronic permittivity. The principal indices are listed lowest first, and the birefringence is their spread.", "Tensors have x along a and y in the plane of a and b, and a Born tensor is that of the atom at its site's listed position, with a row for each direction of the field. An element's sites are numbered in the structure's order.", "The listed frequencies are harmonic, at Γ and transverse, with each degenerate set given once. Stability away from Γ wasn't calculated.", "The remaining notes are on the crystal's structure and ground state.", "The gap in r²SCAN is typically 20 to 30% too narrow, by our tests."], "caution": "The crystal's structure or ground state is in some doubt; see the notes after the results.", "values": {"static_permittivity": 7.87, "electronic_permittivity": 2.75, "ionic_permittivity": 5.12, "refractive_index": 1.66, "principal_refractive_indices": [1.652, 1.656, 1.664], "birefringence": 0.012, "reflectance_below_the_gap": 0.061, "electronic_polarisability_Å3_per_formula_unit": 5.76, "static_permittivity_tensor": [[7.61, 0, 0.02], [0, 9.25, 0], [0.02, 0, 6.73]], "electronic_permittivity_tensor": [[2.73, 0, 0.01], [0, 2.74, 0], [0.01, 0, 2.77]], "born_charges_e": [{"site": "Ca1", "mean": 2.4, "tensor": [[2.37, 0, 0.08], [0, 2.4, 0], [0.04, 0, 2.43]]}, {"site": "Ca2", "mean": 2.36, "tensor": [[2.38, 0, 0.01], [0, 2.43, 0], [-0.1, 0, 2.27]]}, {"site": "Ca3", "mean": 2.45, "tensor": [[2.24, 0, 0.17], [0, 2.39, 0], [0.24, 0, 2.72]]}, {"site": "Si1", "mean": 3.14, "tensor": [[3.31, 0, -0.24], [0, 3.05, 0], [0.17, 0, 3.06]]}, {"site": "Si2", "mean": 2.99, "tensor": [[2.9, 0.08, -0.07], [0.08, 3.13, 0.11], [-0.16, 0.03, 2.95]]}, {"site": "O1", "mean": -1.8, "tensor": [[-2.57, 0, -0.02], [0, -1.2, 0], [-0.03, 0, -1.61]]}, {"site": "O2", "mean": -1.9, "tensor": [[-1.41, 0, 0.04], [0, -3.11, 0], [0.06, 0, -1.19]]}, {"site": "O3", "mean": -1.81, "tensor": [[-1.87, 0, -0.15], [0, -1.21, 0], [-0.29, 0, -2.36]]}, {"site": "O4", "mean": -1.81, "tensor": [[-1.68, 0.16, -0.36], [0.2, -1.8, 0.02], [-0.29, -0.05, -1.97]]}, {"site": "O5", "mean": -1.79, "tensor": [[-1.5, -0.04, 0.05], [-0.03, -1.74, -0.18], [0.07, -0.15, -2.13]]}, {"site": "O6", "mean": -1.81, "tensor": [[-1.95, -0.36, 0.43], [-0.47, -1.96, 0.61], [0.34, 0.53, -1.51]]}], "infrared_active_frequencies_cm-1": [109, 126, 142, 151, 171, 177, 182, 184, 198, 222, 224, 240, 267, 270, 286, 287, 300, 310, 318, 338, 366, 368, 428, 435, 449, 467, 469, 475, 499, 543, 665, 681, 681, 894, 918, 957, 984, 997, 1002, 1037, 1042, 1057], "permittivity_that_each_adds": [0.03, 0.15, 0.7, 0.13, 0.09, 0.03, 0.22, 0.03, 0.18, 0.11, 0.63, 0.08, 0.07, 0.7, 0.11, 0.17, 0.22, 0.01, 0.03, 0.03, 0.04, 0.03, 0.4, 0.05, 0.03, 0.01, 0.08, 0.17, 0.01, 0.01, 0.03, 0.03, 0.0, 0.15, 0.08, 0.0, 0.1, 0.0, 0.08, 0.05, 0.02, 0.06], "other_optical_frequencies_cm-1": [81, 109, 112, 122, 145, 149, 158, 169, 179, 198, 205, 213, 219, 226, 243, 253, 273, 278, 289, 290, 300, 339, 350, 360, 380, 421, 440, 447, 471, 489, 498, 506, 561, 668, 673, 695, 895, 915, 961, 978, 998, 1020, 1041, 1044, 1052], "highest_polar_longitudinal_frequency_cm-1": 1119}, "measured": ["Measured on CaSiO3 (wollastonite, P-1): refractive index 1.632 (at 589 nm, single listed value).", "Measured on CaSiO3 (wollastonite, P-1): refractive index 1.63 (at 589 nm, single value).", "Measured on CaSiO3 (phase not stated): refractive index 1.62.", "Measured on CaSiO3 (wollastonite, P-1): size of the birefringence 0.014 (at 589 nm, gamma minus alpha).", "Measured on CaSiO3 (wollastonite, triclinic, P-1): size of the birefringence 0.014 (at 589 nm, natural mineral).", "Measured on CaSiO3 (wollastonite, P-1): size of the birefringence 0.014 (single crystal, at 589 nm).", "Measured on CaSiO3 (wollastonite, P-1): static permittivity 6.17 (293 K).", "Measured on CaSiO3 (wollastonite, P-1): static permittivity 6.6 (ceramic, at 1 MHz)."], "structure": {"cell": {"a": 7.03, "b": 6.972, "c": 8.078, "beta": 97.02}, "sites": [["Ca", "2e", 0.0098, 0.25, 0.0105], ["Ca", "2e", 0.0943, 0.25, 0.6248], ["Ca", "2e", 0.6379, 0.25, 0.2958], ["Si", "2e", 0.5165, 0.25, 0.8616], ["Si", "4f", 0.2452, 0.0185, 0.3263], ["O", "2e", 0.2929, 0.25, 0.8767], ["O", "2e", 0.2988, 0.25, 0.3376], ["O", "2e", 0.6715, 0.25, 0.0242], ["O", "4f", 0.059, 0.517, 0.1944], ["O", "4f", 0.2051, 0.5462, 0.5085], ["O", "4f", 0.4414, 0.5634, 0.2611]], "relaxed_in": "r²SCAN", "starting_structure": "a calculated one from the Open Quantum Materials Database"}, "ground_state": {"method": "r²SCAN", "program": "dft", "energy_above_hull_meV_per_atom": 56, "magnetic_order": "none"}, "notes_on_the_results": {"notes": ["Of the 5.12 that the ions add to the mean permittivity, 0.70 comes from the vibration at 142 cm⁻¹ (kinetic energy 44% O, 43% Ca and 13% Si), 0.70 from that at 270 cm⁻¹ (60% Ca and 36% O) and 0.63 from that at 224 cm⁻¹ (56% Ca, 33% O and 11% Si). The lowest vibration that adds 0.1 or more is at 126 cm⁻¹ (78% O, 12% Si and 10% Ca), and adds 0.15. The polar vibrations' mean frequency, weighted by what each adds and taken over inverse squares, is 221 cm⁻¹.", "The lowest optical vibration's kinetic energy is 46% O, 40% Ca and 15% Si, and the highest one's 55% O and 45% Si.", "The structure's symmetry forbids piezoelectricity.", "The remaining notes are on the crystal's structure and ground state.", "The crystal's relaxation began in space group P-1 with 30 atoms in the primitive cell, and ended within 0.03 Å of the higher symmetry of space group P2_1/m.", "The crystal lies 56 meV per atom above another structure of this formula, a measured one (COD 9005777) in space group P-1."]}, "run_times": {"this_property": ["r²SCAN DFPT Γ-point phonons, permittivity and Born charges with their ground state (30 atoms, 30 k-points, further k-points of its own for the field's response): 2.0 min on 16 vCPUs (Intel Xeon)."]}}